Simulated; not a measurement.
{"reaction": "[Sc(H₂O)₇]³⁺ + C₂H₄NO₂⁻ ⇌ [Sc(C₂H₅NO₂)(OH)(H₂O)₄]²⁺ + 2 H₂O", "what": "Binding of C₂H₄NO₂⁻, to give Sc(III) with 1 × glycinate, at a net charge of +2", "ligand": {"name": "glycinate", "as_a_neutral_molecule": "C₂H₅NO₂", "SMILES_without_its_movable_protons,_and_with_its_donors_numbered": "[NH2:1]CC([O-:2])=[O:3]"}, "about": "An equilibrium in water at 25 °C and infinite dilution, of the sort that decides what wet etches, cleans and polishes dissolve and keep in solution. A complex here has one central atom, and is given in its lowest form found, with whatever number of bound waters that has. Ions and ligands are crossed to fill series, so many of these species would really precipitate, polymerise or react further, or form too slowly to be seen, and none of that is considered.", "series": ["Binding of C₂H₄NO₂⁻, to give M(III) with 1 × glycinate, at a net charge of +2", "Binding of L, with a charge of −1, to give Sc(III) with 1 × L, at a net charge of +2", "Binding of C₂H₄NO₂⁻, to give Sc(III) with n × glycinate, at a net charge of +3 − n"], "method": {"solvent": "There are two models of the water, both inside a continuum. The fuller one gives each solute 12 explicit outer waters, beyond any that are bound to its centre. The other has no outer waters. The continuum has no hydrogen bonds, and hydrates small or highly charged ions too weakly, so without outer waters a reaction that neutralises charge is often too favourable by many powers of ten.", "structures": "The learned potential OrbMol-v2, with a cheap continuum and corrections from DFT, searched the number of bound waters, the donors, the protons' places, the shape and the conformation. The lowest forms were then relaxed in B3LYP-D4 by PySCF, in C-PCM water with SMD's radii, with def2-SVP on H to F, def2-TZVP on heavier atoms (less the main groups' f functions), and diffuse functions on N, chalcogens and halogens. They were ranked by their free energy in ωB97M-V, the main method, less 8 kJ/mol for each bound water, which is our estimate of its gain from outer waters. The lowest was given outer waters, as were any close second and any likely form with one or two more bound waters, which may last only among outer ones. The lowest of those was then taken, by that method and the potential's vibrations, or by DFT's own where those were in doubt. It's used in every method. The model with no outer waters uses the form from which that cluster was begun, which needn't be its own lowest. Except under its clusters, a species is described below as it is with no outer waters.", "outer_waters": "The learned potential searched about 250 arrangements of the outer waters on that form, and B3LYP-D4 relaxed the whole of the likeliest cluster in which the solute keeps its protons and ligands. Its vibrations are from one-sided differences of DFT's forces, less the potential's estimate of their anharmonic error. A solute X has the chemical potential of X(H₂O)₁₂, less that of (H₂O)₁₂ at a twelfth of the liquid's concentration. One minimum so stands for the liquid's many arrangements. Bound waters may come off as it relaxes, which leaves more than 12 outer ones, and those further ones are subtracted at water's own chemical potential. The solute's conformation isn't searched again among the waters, so it may keep an inner hydrogen bond that they would really open. A free ligand, or an ion with only water's ligands, usually has the mean of two or three independent searches. Any CCSD(T) value with outer waters is ωB97M-V's, plus what CCSD(T) changes in the reaction without them, in which each proton is for this counted as H₃O⁺ less H₂O. There is none if a species has another form among the waters.", "free_energies": "All methods share the terms for nuclear motion: a rigid rotor with B3LYP-D4's unscaled harmonic vibrations, from differences of its forces, with Grimme's free-rotor entropy for modes under about 100 cm⁻¹. Small imaginary wavenumbers, which waters' nearly free turns often give, count as real. The terms include the spin's multiplicity and the symmetry number, which for a complex and its clusters is that of its donors on the nearest ideal polyhedron, halved if it's chiral and its ligand isn't. A linear complex has the whole molecule's, if that is larger. Other forms, conformers and orbital degeneracy aren't counted. Solutes are at 1 mol/L, and water is the pure liquid.", "energies": "Final energies are single points by PySCF, in the def2-TZVPD basis with density fitting, in SMD's continuum of water at 25 °C, with SMD18's radii for Br and I and at least 2 Å for each metal. Elements past Kr have def2's scalar-relativistic core potentials, and there is no other relativity, no spin–orbit coupling and no counterpoise correction. The second continuum is C-PCM, with 1.2 times the van der Waals radii (1.32 Å for H, and at least 2.4 Å for metals) and no surface tensions. The values in a vacuum are on the same structures. There most ions with two or more negative charges don't bind their last electrons, which only the basis holds in. CCSD(T) is a composite estimate of its basis limit in a vacuum, with ωB97M-V's solvation energy added: Hartree–Fock in quadruple zeta, MP2's correlation extrapolated from triple and quadruple zeta (both by PySCF), and Psi4's DLPNO-CCSD(T) less its local MP2 in triple zeta, with its normal cut-offs, but for a tight one on pairs and looser ones on triples. The bases are jun-cc-pV(n+d)Z for H, B to F and Al to Cl, cc-pwCVnZ for the d block, and aug-cc-pwCVnZ less its highest diffuse shell for the heavier p block, with core potentials from Cu on. The d block's outer cores and the heavier p block's d shells are correlated, and other cores are frozen. On 14 small reactions of ours, the local approximation was 0.014 eV (0.6% of their mean size) from canonical CCSD(T) on average, and at most 0.04 eV (3%), and bound every complex a little too weakly.", "water": "With outer waters, a water molecule's chemical potential is the step from (H₂O)₁₂ to (H₂O)₁₃, by the means of about 16 searches of each. Without them, it's that of one molecule in the continuum, at 55.34 mol/L.", "properties": "Charges, spins and Wiberg's bond orders are of ωB97M-V's orbitals in SMD, in intrinsic atomic orbitals that are built on the free atoms' Hartree–Fock orbitals. The frontier levels are that calculation's too, where the lowest empty one is often a diffuse state, and the dipole is about the centre of mass.", "tests": "Of 464 species that were searched again with twice the starts, 13 came out over 14 kJ/mol lower with outer waters, which is 2.5 powers of ten in a constant, and 13 as much higher. The largest fall was 25 kJ/mol. Of 925 searches of outer waters on ions that had several, 1 ended over 25 kJ/mol above their middle one, or the lower of two. Such a stray is left out, but wouldn't be noticed in a complex with a ligand, which nearly always has only one. In 189 reactions with no outer waters, ωB97M-V/def2-QZVPPD was 2.9 kJ/mol from the main method on average (4.2% of their free energies' mean size). In 189 reactions with no outer waters, ωB97M-V by Psi4 was 0.9 kJ/mol from the main method on average (1.3% of their free energies' mean size).", "runs": "The runs below include those on rival forms, whose warnings needn't apply to the forms that are used."}, "results": [{"model": "with 12 outer waters", "equation": "[Sc(H₂O)₇]³⁺ + C₂H₄NO₂⁻ ⇌ [Sc(C₂H₅NO₂)(OH)(H₂O)₄]²⁺ + 2 H₂O", "known_error": "Against 553 binding constants that were measured, or follow from measured constants, ωB97M-V's values with 12 outer waters were 2.5 powers of ten off on average (50% of their mean size), with a mean error of +1.8. The other methods' average misses were: PBE0-D3(BJ) 3.3, r²SCAN-D4 2.9, CCSD(T) 2.5 (on 131). Between like-charged cases that differ only in the ion or the ligand, the 2741 changes were off by 67% of their measured mean size, and 92% of the 1754 of a power of ten or more had the right sign. Within one oxidation state, the 2708 changes were off by 67% of their measured mean size, and 92% of the 1736 of a power of ten or more had the right sign. The check of ωB97M-V, whose marks were 2 powers of ten, 50% and 85%, was missed. For the 172 with a ligand that we class, like this one, as binding by two donors, the mean error was +2.3, with a standard deviation of 1.8. For the 51 with this case's charges, the mean error was +0.3, with a standard deviation of 2.1. For the 7 with this ion, the mean error was +0.7, with a standard deviation of 2.4. For the 20 with this ligand, the mean error was +0.5, with a standard deviation of 1.9.", "scatter": "Independent searches of one solute's outer waters scatter by about 6 kJ/mol, which here is a standard deviation of about 1.4 in the value.", "log₁₀ K of binding": {"ωB97M-V": 8.0, "PBE0-D3(BJ)": 8.6, "r²SCAN-D4": 8.5, "CCSD(T)": 8.8}, "agreement": "The 4 methods agree in sign, and span 0.8, or 10% of ωB97M-V's value. They share the structures and the model of the water, whose errors aren't in that spread."}, {"model": "with no outer waters", "equation": "[Sc(H₂O)₇]³⁺ + C₂H₄NO₂⁻ ⇌ [Sc(C₂H₅NO₂)(OH)(H₂O)₄]²⁺ + 2 H₂O", "known_error": "Against 553 binding constants that were measured, or follow from measured constants, ωB97M-V's values with no outer waters were 9.3 powers of ten off on average (185% of their mean size), with a mean error of +9.3. The other methods' average misses were: PBE0-D3(BJ) 10.0, r²SCAN-D4 10.1, LC-ωPBE-D3(BJ) 10.4, CCSD(T) 9.1 (on 188). Between like-charged cases that differ only in the ion or the ligand, the 2741 changes were off by 121% of their measured mean size, and 93% of the 1754 of a power of ten or more had the right sign. Within one oxidation state, the 2708 changes were off by 120% of their measured mean size, and 93% of the 1736 of a power of ten or more had the right sign. The check of ωB97M-V, whose marks were 2 powers of ten, 50% and 85%, was missed. For the 172 with a ligand that we class, like this one, as binding by two donors, the mean error was +9.8, with a standard deviation of 4.6. For the 51 with this case's charges, the mean error was +10.5, with a standard deviation of 5.4. For the 7 with this ion, the mean error was +13.3, with a standard deviation of 3.9. For the 20 with this ligand, the mean error was +7.0, with a standard deviation of 3.0.", "log₁₀ K of binding": {"ωB97M-V": 17.5, "PBE0-D3(BJ)": 18.2, "r²SCAN-D4": 19.2, "LC-ωPBE-D3(BJ)": 18.5, "CCSD(T)": 18.4}, "agreement": "The 5 methods agree in sign, and span 1.7, or 10% of ωB97M-V's value. They share the structures and the model of the water, whose errors aren't in that spread.", "in_another_continuum": {"ωB97M-V in C-PCM": 29.0}}], "free_energy's_parts_kJ_per_mol": {"ωB97M-V energy in a vacuum": -1348.3, "ωB97M-V SMD solvation": 1266.3, "B3LYP-D4 nuclear motion, with spin and symmetry": -18.0, "total with no outer waters": -100.0, "ωB97M-V change to the model with outer waters": 54.3, "total with 12 outer waters": -45.7}, "species": [{"species": "[Sc(H₂O)₇]³⁺", "spin": "singlet", "coordination_number": 7, "shape": "capped octahedral", "bonds_to_the_centre": [{"donor": "H₂O", "B3LYP-D4_lengths_Å": [2.16, 2.173, 2.178, 2.189, 2.195, 2.199, 2.212], "ωB97M-V_bond_orders": [0.38, 0.36, 0.37, 0.35, 0.35, 0.35, 0.33]}], "ωB97M-V_charges_e": {"Sc": 1.55, "H₂O, on average": 0.21}, "most_positive_proton": {"on": "O", "ωB97M-V_charge_e": 0.447, "B3LYP-D4_bond_length_Å": 0.972}, "ωB97M-V_levels_eV": {"highest filled": -12.753, "lowest empty": 0.235}, "ωB97M-V_dipole_D": 4.63, "ωB97M-V_SMD_solvation_energy_kJ_per_mol": -1905.3, "CCSD_T1_diagnostic": 0.0109, "B3LYP-D4_zero_point_energy_kJ_per_mol": 456.4, "symmetry_number": 3, "searched": {"relaxations by the learned potential": 264, "constitutions ranked by DFT": 11, "forms that DFT began to relax": 6}, "other_forms": [{"form": "[Sc(H₂O)₈]³⁺", "spin": "singlet", "shape": "square antiprismatic", "donors": {"H₂O": 8}, "free_energy_above_it_with_no_outer_waters_kJ_per_mol": {"ωB97M-V": 6.5, "PBE0-D3(BJ)": 12.3, "r²SCAN-D4": 4.6, "LC-ωPBE-D3(BJ)": 13.4}}, {"form": "[Sc(H₂O)₆]³⁺", "spin": "singlet", "shape": "octahedral", "donors": {"H₂O": 6}, "free_energy_above_it_with_no_outer_waters_kJ_per_mol": {"ωB97M-V": -2.6, "PBE0-D3(BJ)": -6.2, "r²SCAN-D4": 3.5, "LC-ωPBE-D3(BJ)": -10.1}}], "forms_compared_with_outer_waters": {"about": "Each is from its own search, and as DFT left it. Their free energies are by ωB97M-V and the learned potential's vibrations, and are unsure by about 10 kJ/mol. ", "forms": [{"form": "[Sc(H₂O)₇]³⁺", "spin": "singlet", "shape": "capped trigonal prismatic", "donors": {"H₂O": 7}, "free_energy_kJ_per_mol": 0}, {"form": "[Sc(H₂O)₈]³⁺", "spin": "singlet", "shape": "square antiprismatic", "donors": {"H₂O": 8}, "free_energy_kJ_per_mol": 9}]}, "its_clusters_with_outer_waters": [{"hydrogen_bonds_given_to_the_outer_waters": 12, "hydrogen_bonds_taken_from_them": 1, "ωB97M-V_charge_on_them_e": 0.93, "B3LYP-D4_bonds_to_the_centre_Å": {"H₂O": [2.141, 2.158, 2.164, 2.188, 2.199, 2.228, 2.256]}, "ωB97M-V_chemical_potential_less_that_with_no_outer_waters_kJ_per_mol": -60.4}, {"hydrogen_bonds_given_to_the_outer_waters": 13, "hydrogen_bonds_taken_from_them": 3, "ωB97M-V_charge_on_them_e": 0.87, "B3LYP-D4_bonds_to_the_centre_Å": {"H₂O": [2.143, 2.181, 2.2, 2.211, 2.22, 2.227, 2.238]}, "ωB97M-V_chemical_potential_less_that_with_no_outer_waters_kJ_per_mol": -45.9}]}, {"species": "C₂H₄NO₂⁻", "spin": "singlet", "most_positive_proton": {"on": "N", "ωB97M-V_charge_e": 0.298, "B3LYP-D4_bond_length_Å": 1.021}, "ωB97M-V_most_negative_donor's_charge_e": -0.8, "ωB97M-V_levels_eV": {"highest filled": -9.152, "lowest empty": 1.204}, "ωB97M-V_dipole_D": 8.14, "ωB97M-V_SMD_solvation_energy_kJ_per_mol": -314.9, "CCSD_T1_diagnostic": 0.0159, "B3LYP-D4_zero_point_energy_kJ_per_mol": 174.2, "symmetry_number": 1, "searched": {"relaxations by the learned potential": 132, "constitutions ranked by DFT": 1, "forms that DFT began to relax": 1}, "its_clusters_with_outer_waters": [{"hydrogen_bonds_given_to_the_outer_waters": 0, "hydrogen_bonds_taken_from_them": 6, "ωB97M-V_charge_on_them_e": -0.44, "ωB97M-V_chemical_potential_less_that_with_no_outer_waters_kJ_per_mol": -21.5}, {"hydrogen_bonds_given_to_the_outer_waters": 0, "hydrogen_bonds_taken_from_them": 6, "ωB97M-V_charge_on_them_e": -0.46, "ωB97M-V_chemical_potential_less_that_with_no_outer_waters_kJ_per_mol": -17.7}, {"hydrogen_bonds_given_to_the_outer_waters": 0, "hydrogen_bonds_taken_from_them": 5, "ωB97M-V_charge_on_them_e": -0.42, "ωB97M-V_chemical_potential_less_that_with_no_outer_waters_kJ_per_mol": -10.9}]}, {"species": "[Sc(C₂H₅NO₂)(OH)(H₂O)₄]²⁺", "spin": "singlet", "coordination_number": 7, "shape": "pentagonal bipyramidal", "opposite_each_other": ["H₂O and H₂O", "H₂O and OH", "H₂O and carboxyl O of C₂H₅NO₂"], "bonds_to_the_centre": [{"donor": "carboxyl O of C₂H₅NO₂", "B3LYP-D4_lengths_Å": [2.259, 2.274], "ωB97M-V_bond_orders": [0.3, 0.29]}, {"donor": "OH", "B3LYP-D4_lengths_Å": [1.926], "ωB97M-V_bond_orders": [0.87]}, {"donor": "H₂O", "B3LYP-D4_lengths_Å": [2.213, 2.229, 2.248, 2.248], "ωB97M-V_bond_orders": [0.33, 0.31, 0.28, 0.31]}], "ωB97M-V_charges_e": {"Sc": 1.4, "C₂H₅NO₂": 0.38, "H₂O, on average": 0.18, "OH": -0.48}, "the_ligands'_movable_protons_are_on": {"amine N": 1}, "most_positive_proton": {"on": "O", "ωB97M-V_charge_e": 0.438, "B3LYP-D4_bond_length_Å": 0.971}, "ωB97M-V_levels_eV": {"highest filled": -11.045, "lowest empty": 0.383}, "ωB97M-V_dipole_D": 14.5, "ωB97M-V_SMD_solvation_energy_kJ_per_mol": -892.3, "CCSD_T1_diagnostic": 0.0149, "B3LYP-D4_zero_point_energy_kJ_per_mol": 504.4, "symmetry_number": 1, "searched": {"relaxations by the learned potential": 176, "constitutions ranked by DFT": 32, "forms that DFT began to relax": 9}, "other_forms": [{"form": "[Sc(C₂H₅NO₂)(OH)(H₂O)₅]²⁺", "spin": "singlet", "shape": "capped octahedral", "donors": {"carboxyl O of C₂H₅NO₂": 1, "H₂O": 5, "OH": 1}, "the_ligands'_movable_protons_are_on": {"amine N": 1}, "free_energy_above_it_with_no_outer_waters_kJ_per_mol": {"ωB97M-V": 10.5, "PBE0-D3(BJ)": 7.8, "r²SCAN-D4": 7.6, "LC-ωPBE-D3(BJ)": 13.3}}, {"form": "[Sc(C₂H₄NO₂)(H₂O)₅]²⁺", "spin": "singlet", "shape": "capped trigonal prismatic", "donors": {"amine N of C₂H₄NO₂": 1, "carboxyl O of C₂H₄NO₂": 1, "H₂O": 5}, "free_energy_above_it_with_no_outer_waters_kJ_per_mol": {"ωB97M-V": 6.6, "PBE0-D3(BJ)": 4.4, "r²SCAN-D4": 14.2, "LC-ωPBE-D3(BJ)": 4.1}}], "B3LYP-D4_harmonic_wavenumbers_cm⁻¹": "32 50 67 77 79 92 104 118 122 138 147 156 158 162 169 180 196 222 224 238 244 251 282 285 300 312 321 343 362 368 480 518 524 543 554 586 594 693 891 927 1044 1100 1106 1327 1360 1406 1487 1524 1557 1568 1570 1571 1578 1582 1590 3107 3173 3407 3487 3488 3748 3754 3756 3758 3825 3834 3835 3839 3840", "B3LYP-D4_atoms_Å": "Sc 0.000 0.000 0.000; N 4.877 0.109 0.200; C 3.903 0.330 1.296; C 2.480 0.195 0.806; O 1.531 0.353 1.623; O 2.237 -0.073 -0.403; H 4.758 0.791 -0.562; H 5.843 0.199 0.547; H 4.091 -0.404 2.091; H 4.056 1.338 1.706; O 0.224 -0.619 -2.130; O -0.250 1.861 -0.430; O -2.119 -0.462 -0.592; O 0.176 -2.207 0.386; O -1.130 0.006 1.902; H 4.783 -0.830 -0.214; H -0.446 -1.173 -2.560; H 1.088 -0.955 -2.420; H -0.271 2.324 -1.278; H -2.354 -1.385 -0.782; H -2.496 0.064 -1.315; H 0.283 -2.838 -0.344; H -0.397 -2.640 1.040; H -2.020 -0.377 1.948; H -0.685 -0.207 2.738", "forms_compared_with_outer_waters": {"about": "Each is from its own search, and as DFT left it. Their free energies are by ωB97M-V and the learned potential's vibrations, and are unsure by about 10 kJ/mol. ", "forms": [{"form": "[Sc(C₂H₅NO₂)(OH)(H₂O)₄]²⁺", "spin": "singlet", "shape": "pentagonal bipyramidal", "donors": {"carboxyl O of C₂H₅NO₂": 2, "H₂O": 4, "OH": 1}, "the_ligands'_movable_protons_are_on": {"amine N": 1}, "free_energy_kJ_per_mol": 0}, {"form": "[Sc(C₂H₅NO₂)(OH)(H₂O)₅]²⁺", "spin": "singlet", "shape": "capped trigonal prismatic", "donors": {"carboxyl O of C₂H₅NO₂": 1, "H₂O": 5, "OH": 1}, "the_ligands'_movable_protons_are_on": {"amine N": 1}, "free_energy_kJ_per_mol": 3}]}, "its_clusters_with_outer_waters": [{"hydrogen_bonds_given_to_the_outer_waters": 10, "hydrogen_bonds_taken_from_them": 3, "ωB97M-V_charge_on_them_e": 0.6, "B3LYP-D4_bonds_to_the_centre_Å": {"carboxyl O of C₂H₅NO₂": [2.273, 2.337], "OH": [1.953], "H₂O": [2.18, 2.204, 2.23, 2.262]}, "ωB97M-V_chemical_potential_less_that_with_no_outer_waters_kJ_per_mol": -33.6}], "the_first_cluster's_B3LYP-D4_atoms_Å": "Sc 0.000 0.000 0.000; N 4.558 -1.398 0.535; C 3.958 -0.237 1.231; C 2.547 0.005 0.738; O 1.709 0.590 1.480; O 2.201 -0.400 -0.403; H 4.641 -1.257 -0.503; H 5.496 -1.596 0.904; H 3.948 -0.426 2.311; H 4.566 0.659 1.036; O 0.063 -1.403 -1.733; O 0.126 1.653 -1.034; O -2.107 -0.344 -0.441; O 0.142 -1.930 1.171; O -1.030 0.921 1.717; H 3.959 -2.242 0.670; H -0.672 -2.053 -1.854; H 0.900 -1.916 -1.878; H 0.823 1.857 -1.671; H -2.811 -0.262 0.243; H -2.529 -0.415 -1.332; H -0.540 -2.600 0.898; H 0.046 -1.865 2.157; H -1.967 0.671 1.901; H -0.562 0.951 2.588; O -0.296 -1.773 3.834; H 0.014 -0.855 4.043; H 0.207 -2.367 4.411; O 2.307 -2.918 -2.060; H 2.405 -3.223 -1.124; H 2.177 -3.718 -2.591; O -1.805 -3.681 0.520; H -1.582 -4.621 0.591; H -2.003 -3.522 -0.434; O 2.484 -3.335 0.640; H 1.654 -2.864 0.900; H 2.451 -4.201 1.072; O -2.842 -2.493 2.865; H -2.571 -2.951 2.040; H -1.993 -2.250 3.293; O 4.569 -1.326 -2.285; H 5.304 -1.811 -2.691; H 3.794 -1.935 -2.339; O -0.703 0.056 -4.021; H -0.280 -0.414 -3.268; H -0.439 -0.442 -4.809; O -3.527 -0.119 1.830; H -4.399 0.218 2.082; H -3.400 -1.001 2.277; O -3.089 -0.683 -2.942; H -3.901 -0.279 -3.284; H -2.338 -0.339 -3.490; O -2.077 -3.082 -2.133; H -2.639 -2.368 -2.514; H -1.999 -3.763 -2.818; O 0.547 0.782 3.930; H 1.285 0.800 3.288; H 0.730 1.464 4.621; O 1.051 2.672 5.854; H 1.097 2.305 6.752; H 0.361 3.353 5.905"}], "run_times": ["a search by a learned potential (OrbMol-v2, with a cheap continuum), with single points by B3LYP-D4 in C-PCM water in PySCF, 3 runs (3 to 28 atoms): 18 to 490 s each on 8 vCPUs (AMD EPYC).", "relaxation of the likeliest forms by B3LYP-D4 in C-PCM water, in PySCF (28 atoms): 614 s on 8 vCPUs (AMD EPYC).", "a search by a learned potential (OrbMol-v2, with a cheap continuum), with single points and forces by B3LYP-D4 in C-PCM water in PySCF, 2 runs (28 to 31 atoms): 324 to 1,005 s each on 8 vCPUs (AMD EPYC).", "relaxation of the likeliest forms by B3LYP-D4 in C-PCM water, in PySCF, 2 runs (3 to 9 atoms): 17 to 30 s each on 4 vCPUs (AMD EPYC).", "vibrations by B3LYP-D4 in C-PCM water, in PySCF, 2 runs (3 to 9 atoms): 5 to 64 s each on 4 vCPUs (AMD EPYC, Intel Xeon).", "def2-TZVPD single points in PySCF, in four functionals in SMD water, and in ωB97M-V also in C-PCM and a vacuum, 9 runs (3 to 25 atoms): 11 to 1,245 s each on 4 vCPUs (AMD EPYC, Intel Xeon).", "vibrations by B3LYP-D4 in C-PCM water, in PySCF, 6 runs (19 to 28 atoms): 213 to 886 s each on 16 vCPUs (AMD EPYC, Intel Xeon).", "a search of outer waters by a learned potential (OrbMol-v2, with a cheap continuum), 9 runs (45 to 64 atoms): 724 to 1,633 s each on 32 vCPUs (AMD EPYC, Intel Xeon).", "relaxation with outer waters by B3LYP-D4 in C-PCM water, in PySCF, 8 runs (45 to 61 atoms): 525 to 1,147 s each on 16 vCPUs (AMD EPYC, Intel Xeon).", "def2-TZVPD single points in PySCF, in three functionals in SMD water, 6 runs (58 to 64 atoms): 650 to 1,239 s each on 32 vCPUs (AMD EPYC, Intel Xeon).", "vibrations with outer waters by B3LYP-D4 in C-PCM water, in PySCF, 10 runs (45 to 61 atoms): 1,414 to 2,976 s each on 32 vCPUs (AMD EPYC, Intel Xeon).", "def2-TZVPD single points in PySCF, in three functionals in SMD water, 3 runs (45 atoms): 602 to 894 s each on 16 vCPUs (AMD EPYC).", "relaxation of the likeliest forms by B3LYP-D4 in C-PCM water, in PySCF (31 atoms): 765 s on 16 vCPUs (AMD EPYC).", "def2-TZVPD single points in PySCF, in four functionals in SMD water, and in ωB97M-V also in C-PCM and a vacuum (28 atoms): 737 s on 8 vCPUs (Intel Xeon).", "a search for forms with more bound waters by a learned potential (OrbMol-v2, with a cheap continuum), with single points by B3LYP-D4 in C-PCM water in PySCF (31 atoms): 94 s on 8 vCPUs (Intel Xeon).", "relaxation with outer waters by B3LYP-D4 in C-PCM water, in PySCF (64 atoms): 1,878 s on 32 vCPUs (AMD EPYC)."]}